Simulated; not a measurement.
{"formula": "Rb6InP3S14", "space_group": "C2/c", "property": "point defect", "of": {"defect": "In vacancy"}, "method": {"name": "r²SCAN+rVV10 supercell at one k-point, searched from several starting structures in PBEsol, corrected for its size, and set against HSE06's band edges", "program": "VASP 6.6.1, with our DFT code for the band edges and the permittivity, and pydefect 0.10.1 for the correction", "known_error": "This sort of defect wasn't checked systematically, but donors' levels deeper than 0.1 eV were 0.4 eV from measured ones on average, and anion vacancies' 0.6 eV, and localised holes were up to 0.8 eV too deep; formation energies were 0.5 eV off for Schottky and Frenkel pairs, nearly all in halides, and a like calculation of neutral oxygen vacancies was 0.8 eV off."}, "notes": ["Charges from +3 to −1 were calculated, in a supercell of 48 atoms whose images lie 11.0 Å apart. There, at one mean-value k-point, away from Γ, VASP relaxed 14 defect structures with PBEsol, and then, with r²SCAN+rVV10, the best at each charge that the defect held. A relaxation stops, often at its first step in the second functional, once it is predicted to gain under 4 meV more in the first or 8 meV in the second, and that gain is counted. One that runs out of steps may have up to 50 meV left. The size correction (after Kumagai and Oba) uses a static permittivity of 6.1 to 8.3 by axis.", "The remaining notes are on the crystal's structure and ground state.", "The gap in r²SCAN+rVV10 is typically 20 to 30% too narrow, by our tests."], "caution": "Some of these results are doubtful; see the notes after them.", "structure": {"cell": {"a": 19.552, "b": 10.961, "c": 12.952, "beta": 107.24}, "sites": [["Rb", "8f", 0.0932, 0.118, 0.0877], ["Rb", "8f", 0.1171, 0.3183, 0.4891], ["Rb", "8f", 0.215, 0.1143, 0.852], ["In", "4e", 0, 0.632, 0.25], ["P", "4e", 0, 0.943, 0.25], ["P", "8f", 0.1938, 0.4678, 0.8294], ["S", "8f", 0.0435, 0.1756, 0.66], ["S", "8f", 0.0428, 0.4803, 0.1288], ["S", "8f", 0.075, 0.0473, 0.3519], ["S", "8f", 0.1257, 0.3921, 0.239], ["S", "8f", 0.1302, 0.3747, 0.9052], ["S", "8f", 0.2325, 0.3621, 0.7343], ["S", "8f", 0.233, 0.0707, 0.5667]], "relaxed_in": "r²SCAN+rVV10", "starting_structure": "a measured one from the Crystallography Open Database"}, "values": {"host_band_gap_eV": 3.06, "stable_charges": null, "transition_levels": [{"charges": "0/-1", "above_valence_band_eV": 1.4, "below_conduction_band_eV": 1.66, "kind": "hole localised at the defect"}], "formation_energy_with_fermi_level_at_valence_band_top_eV": {"+1": 0.85, "0": 0.65, "-1": 2.05}, "formation_energy_with_fermi_level_in_mid_gap_eV": 0.52, "growth_for_these_energies": {"favours_the_defect": "most", "chemical_potentials_from_elements_at_0_K_eV": {"In": -2.17}, "in_equilibrium_with": ["elemental S", "solid Rb₄P₂S₉ (structure by analogy)"]}, "opposite_growth": {"chemical_potentials_from_elements_at_0_K_eV": {"In": -1.62}, "in_equilibrium_with": ["solid RbIn₃S₅ from the Materials Project", "solid Rb₃PS₄ from the Materials Project", "solid Rb₂InP₂S₇ (structure by analogy)"], "adds_to_formation_energy_eV": 0.55}, "unpaired_electrons": {"0": 1, "-1": 0}, "capture_of_a_carrier": {"charge_before": 0, "captures": "electron", "zero_phonon_line_eV": 1.66, "relaxation_energy_eV": 0.9, "mean_phonon_energy_meV": 36, "huang_rhys_factor": 25.1, "classical_barrier_to_nonradiative_capture_eV": 0.16, "emission_peak_if_radiative_eV": 0.75, "emission_width_at_300_K_eV": 0.55}}, "ground_state": {"method": "r²SCAN+rVV10", "program": "our DFT code", "energy_above_hull_meV_per_atom": 0, "magnetic_order": "none"}, "notes_on_the_results": {"notes": ["Aligned by the mean electrostatic potential, HSE06's valence-band top lies 0.42 eV below r²SCAN+rVV10's, and its conduction-band bottom 0.24 eV above r²SCAN+rVV10's, whose gap is 2.40 eV with the supercell's settings. Unless it is said below, a deep level stays put while those edges move, so its depth changes by that edge's shift.", "At the level (0/−1) the hole is localised on a pair of S that were 3.31 Å apart. Its energy is taken from the orbital that it empties, in the distorted cell with that orbital filled, since r²SCAN would spread it out, and moves with the valence-band top from r²SCAN to HSE06. It isn't known whether the defect can turn positive, since no starting structure put a second hole into the first one's distortion.", "At a charge of −1, one S atom nearby moves 1.0 Å towards the site, and then has 2 S at 2.05 to 2.07 Å, while one other S atom moves 1.0 Å towards the site. At a charge of 0 the defect has the localised hole. It is shared by two S, which close from 3.31 to 2.92 Å and hold 51% and 40% of its orbital.", "At a charge of +1 it or the atoms near it can rearrange, but the best such structure that was found misses being stable by 0.20 eV where it comes nearest: one S atom nearby moves 1.0 Å towards the site, and then has 2 S at 2.05 to 2.09 Å, while 3 other S atoms move 0.6 to 1.0 Å towards the site, and 4 atoms have between them formed 2 S–S bonds of 2.09 to 2.13 Å.", "At a charge of 0 the defect can capture an electron from the conduction-band bottom, which frees 1.66 eV. The atoms then move, by 4.9 amu^½ Å in mass-weighted distance, and give 0.90 eV to phonons, so the emission peaks at 0.75 eV. Of that relaxation, 0.23 eV is the correction for the cell's size, mostly for the ions' polarisation beyond it. The motion and its forces are only those within the cell. By the forces that set off that motion, the phonons' mean energy is 36 meV, and so the Huang–Rhys factor is 25. That makes the band 0.42 eV wide at half its height in the cold, and 0.55 eV at 300 K. The two states' parabolas cross 0.16 eV up, which is the classical barrier to capture without light. Any error in HSE06's gap passes into these energies. Stiff modes rule the phonons' mean energy, so the Huang–Rhys factor is a lower bound. The electron is taken from its band's edge, though by this method it first traps itself in this crystal, by 0.66 eV, which would lower the zero-phonon line by as much. In our tests in GaN, this method's emission peaks were 0.15 to 0.9 eV too low.", "A separate search, for the crystal's doping limits, found this defect lower, with a formation energy at the valence-band top of 4.67 eV at a charge of −2 and 7.23 eV at −3. So which charges are stable isn't settled, nor is any level or energy that this undercuts. By this method a hole also traps itself in the perfect crystal, by 0.35 eV, so no more than the rest of its depth binds it to the defect.", "These numbers aren't settled, and are only for information. The charges that came out stable are 0 and −1.", "With the Fermi level less than 1.01 eV below the conduction-band bottom its energy is below zero, so it would form until it had pushed the Fermi level back.", "Only the nearest neighbours are listed, so longer bonds may be left out. HSE06 often makes so wide a gap too narrow, by a few tenths of an eV or, in the widest, by over 2 eV, so levels may lie further from one edge or both than is given, and one just inside the true gap may be missed. The edges' error also passes into the formation energies of charged states, and of those with a shallow or localised carrier."]}, "run_times": {"this_property": ["Our DFT code, r²SCAN single point, 2 runs (48 atoms): 12 s (15 k-points) and 24 s (30 k-points) on 16 vCPUs (AMD EPYC).", "Our DFT code, r²SCAN single point with band energies, 4 runs (48 atoms): from 16 s (15 k-points, bands at 6 k-points) to 37 s (18 k-points, bands at 4 k-points) on 16 vCPUs, summing to 1.8 min.", "Our DFT code, HSE06 single point with band energies (48 atoms, 4 k-points, bands at 1 k-point): 5.2 min on 32 vCPUs (Intel Xeon).", "Our DFT code, r²SCAN DFPT Γ-point phonons, permittivity and Born charges with their ground state (48 atoms, 15 k-points, further k-points of its own for the field's response): 9.5 min on 16 vCPUs (Intel Xeon).", "pydefect, finite-size charge corrections, 29 runs: 2 to 3 s each on 4 vCPUs (AMD EPYC), summing to 74 s.", "Its runs, timed or not, include those on the perfect crystal, and any on an element, but not those behind its hull of competing phases."]}}